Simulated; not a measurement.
{"formula": "Sc2ZrCoCu2Al3", "space_group": "Amm2", "property": "magnetic ground state among collinear orders", "method": {"name": "r²SCAN", "program": "dft", "known_error": "On metals of V to Ni other than oxides and halides in our tests, it told rightly whether a magnet has a net moment or is an antiferromagnet in 82 of 96, made strong magnets' net moments 14% too large on average, and gave moments to 13 of 22 that have no magnetic order. Its competing phases and elements may have used any of our builds. Put on one zero, their energies agreed within 0.13 meV per atom in nine of ten, but about one magnetic run in fifty ended in another state."}, "notes": ["The moments are spins alone, and a site's is that within a sphere whose radius is about 0.4 of its atom's shortest bond.", "Moments that are too large can reverse the polarisation's sign, as they do in iron.", "r²SCAN puts the magnetic metals Cr, Fe and Co too low in energy beside many of their compounds, so one that has been made can seem unstable, most of all where that element is among its competing phases.", "In our tests r²SCAN made most magnetic metals' net moments too large, a few by over half. A weak moment can be several times too large, and even a large one may not be real."], "caution": "Some of these results are doubtful; see the notes after them.", "structure": {"cell": {"a": 4.003, "b": 11.348, "c": 6.457}, "sites": [["Sc", "4d", 0, 0.2042, 0], ["Zr", "2a", 0, 0, 0.3912], ["Co", "2a", 0, 0, 0.7977], ["Cu", "4e", 0.5, 0.1669, 0.2977], ["Al", "2b", 0.5, 0, 0.037], ["Al", "4e", 0.5, 0.1189, 0.6779]], "relaxed_in": "r²SCAN", "starting_structure": "a calculated one from the Open Quantum Materials Database"}, "values": {"magnetic_order": "ferromagnetic", "kind_of_order_is_decided_in_this_method": true, "net_moment_μB_per_formula_unit": 1.0, "magnetisation_T": 0.08, "site_moments_μB": {"Sc": 0.04, "Zr": 0.06, "Co": 0.58}, "spin_polarisation_at_fermi_level_percent": -9, "list_of_orders": [{"order": "parallel spins", "energy_meV_per_magnetic_atom": 0}, {"order": "spins opposed in none of the Co–Co pairs at 4.00 Å, all at 6.46 Å and half at 6.53 Å (0.3 μB on Co)", "energy_meV_per_magnetic_atom": 9.1}, {"order": "spins opposed in half of the Co–Co pairs at 4.00 Å, half at 6.46 Å and 1/4 at 6.53 Å (0.3 μB on Co)", "energy_meV_per_magnetic_atom": 16.8}, {"order": "spins opposed in none of the Co–Co pairs at 4.00 Å, none at 6.46 Å and all at 6.53 Å (0.4 μB on Co)", "energy_meV_per_magnetic_atom": 21}]}, "ground_state": {"method": "r²SCAN", "program": "dft", "energy_above_hull_meV_per_atom": 31}, "notes_on_the_results": {"notes": ["By their coarse meshes of k-points, the list's energies can be several meV off.", "The polarisation is averaged over about 0.1 eV, and is negative since it favours the minority spin.", "This is the lowest state found from eight collinear starts. The list's distances and energies, per Co, are from rougher runs with fewer k-points, on the structure relaxed from parallel spins. With the two compared states relaxed and with the full k-points, the best other state lies 13.8 meV per Co higher. The list leaves out the state without moments, which lies at +23."]}}